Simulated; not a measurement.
{"formula": "Rb2LiVS4", "space_group": "Fddd", "property": "spin–orbit splittings at the band edges", "method": {"name": "r²SCAN with spin–orbit coupling", "program": "dft", "known_error": "In our tests on 11 semiconductors with no atom heavier than tellurium, r²SCAN's split-off energies were typically 5% under the measured ones (in Carrier and Wei, arXiv:cond-mat/0403409), while its gaps are usually too narrow, and its spin splittings have had only one test against measurement (Sakano et al., arXiv:1205.3005)."}, "notes": ["The bands, and so the gap, were made self-consistent with spin–orbit coupling, with no atom moved.", "The crystal has an inversion, which with time reversal keeps every level twofold, so no band's spins are split.", "The remaining notes are on the crystal's structure and ground state.", "The gap in r²SCAN+rVV10 is typically 20 to 30% too narrow, by our tests."], "structure": {"origin_choice": 2, "cell": {"a": 5.786, "b": 13.011, "c": 23.057}, "sites": [["Rb", "16g", 0.125, 0.125, 0.4463], ["Li", "8a", 0.125, 0.125, 0.125], ["V", "8b", 0.125, 0.125, 0.625], ["S", "32h", 0.0923, 0.28, 0.9283]], "relaxed_in": "r²SCAN+rVV10", "starting_structure": "a measured one from the Crystallography Open Database"}, "values": {"r²SCAN_gap_without_the_coupling_eV": 1.81, "r²SCAN_gap_with_the_coupling_eV": 1.81, "valence_top_at": "Γ", "conduction_bottom_at": "Γ", "valence_spin_splitting_meV": 0, "valence_spin_splitting_coefficient_α_eV_Å": 0, "conduction_spin_splitting_meV": 0, "conduction_spin_splitting_coefficient_α_eV_Å": 0}, "ground_state": {"method": "r²SCAN+rVV10", "program": "dft", "energy_above_hull_meV_per_atom": 0, "magnetic_order": "none"}, "notes_on_the_results": {"notes": ["Without the coupling, neither edge is a threefold level that lies clear of the other bands, so no split-off energy is given."]}, "run_times": {"this_property": ["r²SCAN single point, 2 runs (16 atoms): 9 s (20 k-points) and 22 s (120 k-points) on 4 vCPUs (AMD EPYC).", "r²SCAN single point with band energies (16 atoms, 20 k-points, bands at 42 k-points): 6 s on 16 vCPUs (AMD EPYC).", "r²SCAN single point with band energies (16 atoms, 20 k-points, bands at 8 k-points): 11 s on 4 vCPUs (AMD EPYC).", "r²SCAN+SOC single point with band energies (16 atoms, 20 k-points, with a search for the band edges over many further k-points): 17 s on 16 vCPUs (AMD EPYC).", "Together these used 8.9 vCPU-minutes."]}}